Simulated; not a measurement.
{"material": "amorphous In₄₉Ga₃₂Mg₁₂Zn₇ oxide", "nominal_atomic_percent": {"Ga": 13.31, "In": 20.37, "Mg": 4.99, "O": 58.42, "Zn": 2.91}, "how_its_cells_were_made": "The learned potential PET-MAD-S 1.6 cooled 6 melts of about 101 atoms (starting temperature 3200 to 3600 K) at 69 to 79 K/ps, with its pressure corrected to DFT's, to 45% of their starting temperature, and then to 300 K in a few ps. VASP, in r²SCAN+rVV10 without spin, then relaxed each glass's atoms and volume at 0 K. Springs kept the hot anions from pairing. So fast a quench leaves more disorder than a real glass has, and the composition may really crystallise or unmix.", "cell": "Number 1 of 6. One cell's values scatter about the glass's.", "atoms_in_the_cell": {"Ga": 13, "In": 21, "Mg": 5, "O": 59, "Zn": 3}, "structure": {"method": "A learned potential's quench, last relaxed in r²SCAN+rVV10 by our DFT code.", "cubic_cell_side_angstrom": 10.857, "positions_angstrom": {"Ga": [[1.27, 0.6, 2.09], [0.88, 2.29, 4.58], [2.18, 4.99, 5.48], [10.31, 1.31, 7.76], [10.33, 4.6, 9.02], [5.26, 1.0, 7.46], [7.95, 8.39, 10.47], [6.73, 0.08, 0.56], [1.91, 10.25, 8.57], [3.55, 2.2, 2.51], [3.6, 5.93, 0.29], [2.89, 0.04, 5.65], [10.43, 8.08, 8.38]], "In": [[9.41, 4.58, 4.27], [2.71, 7.87, 5.76], [7.75, 6.45, 7.55], [1.34, 3.53, 0.36], [10.64, 9.9, 4.9], [7.61, 3.35, 8.4], [9.29, 1.94, 2.08], [8.0, 1.6, 5.32], [8.24, 9.82, 7.18], [4.41, 9.4, 2.69], [1.68, 6.61, 2.86], [5.52, 4.29, 5.46], [6.74, 3.52, 2.89], [5.56, 8.98, 5.81], [4.87, 8.64, 9.03], [7.73, 7.2, 4.3], [9.66, 5.91, 1.19], [6.59, 5.54, 10.55], [4.81, 2.92, 10.35], [10.2, 10.8, 10.64], [2.61, 2.8, 7.65]], "Mg": [[4.83, 6.47, 3.04], [10.05, 8.74, 2.31], [1.75, 8.41, 0.18], [7.45, 10.27, 3.5], [10.75, 6.88, 5.56]], "O": [[3.1, 2.45, 0.66], [0.03, 6.4, 8.87], [4.37, 7.57, 7.07], [5.8, 8.09, 3.87], [6.29, 5.48, 3.91], [10.2, 8.61, 6.61], [8.61, 3.99, 2.18], [0.17, 1.75, 0.86], [9.32, 6.44, 3.17], [7.59, 1.41, 3.21], [5.17, 5.65, 1.25], [2.31, 9.65, 6.9], [6.91, 1.79, 7.26], [3.4, 9.99, 9.62], [10.36, 4.4, 0.03], [6.09, 6.92, 9.07], [7.06, 10.55, 5.42], [9.34, 0.09, 8.73], [9.01, 5.97, 5.82], [4.2, 1.92, 8.67], [1.01, 8.16, 4.41], [3.24, 0.33, 2.39], [7.47, 3.53, 4.98], [0.4, 7.41, 1.4], [3.25, 6.17, 4.35], [5.25, 1.12, 0.44], [9.71, 3.03, 8.05], [6.78, 3.49, 10.33], [7.92, 6.81, 0.55], [8.59, 8.21, 8.71], [2.97, 7.2, 9.92], [8.89, 9.01, 3.89], [9.61, 0.54, 6.17], [9.98, 2.55, 4.17], [1.46, 4.06, 9.02], [5.7, 10.07, 7.65], [8.49, 5.17, 9.01], [2.25, 5.17, 1.31], [1.45, 3.3, 5.97], [6.49, 9.47, 10.26], [0.67, 5.29, 4.29], [3.78, 9.55, 4.75], [1.3, 0.54, 4.99], [4.19, 4.82, 9.68], [10.61, 10.71, 2.84], [1.74, 2.38, 2.95], [3.34, 7.78, 1.91], [3.97, 1.39, 6.16], [1.45, 10.37, 0.59], [1.59, 6.33, 6.69], [9.27, 9.16, 0.59], [4.8, 3.1, 3.44], [0.66, 9.15, 9.37], [7.32, 8.01, 6.29], [8.36, 0.92, 0.49], [6.24, 10.01, 2.07], [1.25, 1.12, 8.24], [6.36, 4.82, 7.3], [3.73, 4.45, 6.56]], "Zn": [[4.7, 5.74, 7.97], [1.95, 6.06, 8.66], [3.43, 0.36, 0.24]]}}, "density": {"method": "The volume that VASP's r²SCAN+rVV10 gave after the learned potential's quench.", "known_error": "It was 4% from the measured density (root mean square) in 45 oxide glasses and dense films.", "g_per_cm3": 5.94}, "thermal_conductivity": {"method": "Calculated by the harmonic theory of Allen and Feldman, in r²SCAN+rVV10 without spin, by our plane-wave PAW DFT code. That relaxed the cell's atoms again at its volume, to 0.003 eV/Å, and found its force constants by perturbation theory, at 500 eV and Γ. They were interpolated to 4×4×4 wavevectors, with the long-ranged forces of the Born charges. A mode's diffusivity sums its couplings to the others by the heat flux, and we gave that sum's delta function a Gaussian's standard deviation of 1 meV, which is four spacings of the lower half of the modes. The modes have Bose–Einstein statistics, and the structure is frozen at every temperature. Anharmonicity, the long free paths of sound waves, any electrons' heat and a film's interfaces are left out.", "known_error": "It usually reads low, and it failed its check on films. For about 55 bulk oxide glasses at room temperature, it gave a median 0.8 of the measured value, and 0.65 to 1.1 for eight in ten. About a quarter of those were measured as diffusivities, which we multiplied by our own heat capacities. For 19 oxide and nitride films the median was 0.8 too, but that range was 0.5 to 1.6, and it predicted the changes between one laboratory's films no better than assuming none. In–Zn and In–Ga–Zn oxides read 0.45 to 0.75, and no oxide of Hf or Zr could be checked. Other temperatures are nearly unchecked, and the cold values can be much lower still, as Si₃N₄'s was at 100 K.", "at_300_k_w_per_m_k": 0.804, "along_x_y_and_z_at_300_k_w_per_m_k": [0.845, 0.847, 0.719], "by_temperature_w_per_m_k": {"100 K": 0.452, "150 K": 0.596, "200 K": 0.693, "250 K": 0.759, "300 K": 0.804, "400 K": 0.859, "500 K": 0.888, "600 K": 0.905}}, "dielectric_response": {"method": "Perturbation theory in r²SCAN+rVV10 by our DFT code, on a shifted 2×2×2 mesh, with the ions' part from the harmonic modes at Γ. One soft mode can dominate that part in a cell.", "known_error": "These weren't themselves checked against measurements. In 356 oxide cells both constants were a median 2% above those of a method in VASP, whose static constant erred by about 25% against measured oxides. That one was 1.6 to 1.8 times too high for five of nine films with much La or Zr, and only 0.4 to 0.6 of the four highest measured constants, those of Nb₂O₅, SrTa₂O₆, LaLuO₃ and a bismuth borate.", "electronic_dielectric_constant": 4.04, "static_dielectric_constant": 14.5, "mean_born_charges_e": {"Ga": 2.87, "In": 3.21, "Mg": 2.07, "O": -2.06, "Zn": 2.16}}, "run_times": ["r²SCAN+rVV10 relaxation, perturbation theory with a field and Allen–Feldman sums in our DFT code (101 atoms): 596 s on 16 vCPUs (AMD EPYC)."]}